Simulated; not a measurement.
{"material": "amorphous SiO₂/largely crystalline HfO₂ with an oxide layer of 75% Ti and 25% Tc", "family": "dipole layers between amorphous silica and largely crystalline hafnia", "design": {"dopant": "Tc", "codopant": "Ti", "share": 75}, "added_cations_1e14_per_cm2": {"Tc": 1.81, "Ti": 5.44}, "method": "Learned potentials made this structure. NEP89 quenched the two films, and PET-MAD relaxed them, and then, with every mass set to 25 u, melted the middle of the stack at 5000 K, held it at 3200 K for 4.5 ps, cooled it to 1400 K in 9 ps and then to 100 K, and relaxed it. r²SCAN at 500 eV (PAW, Γ point, dipole correction) then relaxed it for up to 12 steps, towards 0.12 eV/Å. Atoms tagged 0 stayed where the potentials put them, and those tagged 2 moved as one body. The undoped stacks' and crystalline oxides' values were calculated beforehand in the DFT code, with the same PAW files. A threshold shift is the vacuum step of a blank, which is the same stack with a layer of HfO₂, less this stack's. In trials with Tc alone, no chain of bonds joined the silica to the hafnia in 8 of 11 cells. The shift of such a cell is that of two separate faces with the oxide between them, and not of a bonded gate stack.", "check_against_measurements": "This method missed its check: for six elements, differences between mean shifts were 0.32 V off, where 0.25 was allowed and predicting no change gives 0.44. That supports a large change's direction, and not its size. The other quantities are unchecked. No measured shift was compared for Tc. Measured with Ti alone, in other stacks: about +0.25 V for 1 nm of its oxide (Maeng et al., Applied Physics Letters 96, 082905, 2010).", "limits": "There is no silicon channel, gate metal or fixed charge, and the layer was put at the interface by hand. The potentials have no explicit long-range electrostatics. PET-MAD's energies favour large dipoles more than r²SCAN's do, so it probably exaggerates differences between layers. The slab's free faces can set its gap. The melt's height is fixed by an assumed volume for each oxide, which the added thickness mostly repeats.", "note": "This is one small glass. Its step scatters from glass to glass by 0.6 to 1.2 V, depending on the layer, so only the mean of many is a prediction. A state's shares are as the DFT code divides it among the atoms, and another division would give other shares.", "zero_of_the_shifts": "The blank only adds HfO₂ to HfO₂, which should shift nothing, yet its vacuum step lies 0.26 ± 0.05 V from that of the stack with no layer, for an unknown cause. So the zero of these shifts is unsure by about that much, and those from the blank were mostly more negative than the measured ones.", "threshold_shift_of_all_cells_V": {"mean": -0.349, "standard_error": 0.079, "cells": 114, "mean_from_the_stack_with_no_layer": -0.101}, "r2SCAN": {"vacuum_step_hafnia_less_silica_eV": -1.022, "slab_gap_eV": 1.001, "highest_filled_state_shares": {"O": 0.95, "Si": 0.0, "Hf": 0.04, "Ti": 0.0, "Tc": 0.0}, "lowest_empty_state_shares": {"O": 0.47, "Si": 0.01, "Hf": 0.0, "Ti": 0.03, "Tc": 0.49}, "threshold_shift_V": 0.474, "largest_force_left_eV_per_angstrom": 0.09, "dopants": {"Tc": {"effective_coordination_number": 4.2, "oxygen_bond_angstrom": 1.741, "share_of_its_oxygens_on_Si": 0.22, "share_of_its_oxygens_on_Hf": 0.33}, "Ti": {"effective_coordination_number": 4.68, "oxygen_bond_angstrom": 1.896, "share_of_its_oxygens_on_Si": 0.15, "share_of_its_oxygens_on_Hf": 0.81}}, "Si_O_Si_bridges": 42, "oxygens_on_one_Si": 12, "O_O_bonds": 0}, "structure_from_the_learned_potentials": {"cell_angstrom": [10.5, 10.5, 30.0], "elements": "O O Si Si O O O O O Si O O O Si Si Si O O Si O Si O O Si O Si O Si O O O O O O O Si Si O Si O Si Si Si O O O Si Si O Si O O O O Si O O Si O O O O O O Si O O O O O Si O Hf O O O O Hf Hf Hf O O O O O Hf O Hf O Hf O O O O Hf Hf O O Hf O O O Hf Hf Hf O O O O Hf O O Hf O O Hf Hf O O O O O O O O Hf O Hf O O O O Hf O O O Hf Hf O Hf O O Hf O Ti O O O O O O O Ti O O O O O Ti Tc Ti Ti O O O O O Tc O O Ti", "tags": "010111000101001111101011001110110110000000100001010000011011101101010011221212221111212121112222121211121222112221121122122111121112122122211212111111111111111111111111111", "positions_angstrom": [[4.548, 9.423, 6.349], [9.924, 3.47, 9.41], [1.286, 8.733, 8.958], [0.444, 2.263, 9.904], [3.421, 3.849, 17.686], [4.601, 2.635, 10.831], [8.358, 1.677, 8.519], [8.595, 7.397, 7.813], [8.01, 4.345, 7.625], [3.998, 6.013, 10.265], [7.079, 8.586, 5.86], [10.18, 1.288, 10.925], [4.397, 6.359, 8.736], [4.321, 5.8, 7.24], [5.24, 1.185, 11.114], [4.27, 3.369, 16.361], [6.459, 5.929, 13.863], [7.293, 9.323, 11.947], [8.611, 8.752, 11.194], [0.946, 1.65, 8.501], [9.355, 7.675, 9.209], [2.76, 8.645, 8.271], [6.236, 0.977, 9.874], [3.011, 3.844, 13.699], [8.089, 6.135, 5.633], [7.242, 4.876, 6.28], [4.031, 3.572, 20.533], [3.386, 2.949, 9.84], [4.132, 7.111, 13.882], [6.336, 0.711, 5.377], [3.992, 0.191, 11.331], [2.907, 7.076, 10.773], [6.229, 2.314, 7.417], [6.025, 7.149, 21.127], [3.06, 2.296, 13.382], [0.662, 1.818, 6.891], [0.393, 9.435, 6.284], [3.767, 2.085, 8.351], [6.037, 2.273, 5.819], [2.039, 2.406, 6.315], [8.977, 3.139, 8.088], [6.831, 1.205, 8.417], [10.05, 0.436, 12.318], [0.237, 0.528, 5.985], [6.647, 10.227, 7.796], [4.456, 2.57, 5.678], [3.451, 2.866, 6.934], [7.213, 0.113, 13.002], [1.895, 8.942, 5.842], [1.884, 8.001, 11.586], [9.952, 2.892, 6.806], [6.951, 3.549, 5.308], [3.434, 4.455, 7.216], [9.718, 8.455, 5.69], [8.378, 7.651, 6.225], [3.341, 4.56, 9.988], [1.93, 2.58, 10.505], [3.227, 8.516, 6.697], [8.659, 0.848, 13.041], [0.628, 6.827, 17.598], [3.792, 10.117, 14.453], [3.613, 6.975, 6.369], [4.32, 4.566, 13.139], [5.161, 6.174, 11.412], [6.135, 9.835, 6.299], [8.942, 9.232, 9.651], [0.512, 7.299, 9.135], [2.36, 8.766, 12.901], [0.296, 9.447, 7.897], [5.799, 5.492, 6.674], [5.042, 6.019, 13.058], [1.484, 9.192, 10.503], [1.479, 0.062, 23.163], [5.314, 8.816, 22.683], [0.869, 6.993, 20.645], [0.11, 0.066, 24.636], [3.216, 6.662, 16.559], [9.316, 1.812, 24.263], [1.478, 7.062, 23.162], [9.316, 8.81, 24.265], [1.284, 9.272, 18.729], [6.162, 6.914, 16.81], [6.596, 10.319, 20.82], [5.66, 4.16, 16.187], [5.359, 7.065, 24.642], [7.896, 6.938, 18.11], [8.171, 0.062, 24.691], [5.258, 5.335, 20.522], [2.591, 1.812, 22.879], [0.144, 5.094, 20.445], [3.824, 1.59, 19.05], [8.925, 2.941, 14.959], [0.111, 7.065, 24.636], [8.17, 3.563, 24.69], [4.063, 8.811, 24.267], [6.727, 7.062, 23.168], [1.681, 4.661, 13.232], [0.063, 5.318, 22.678], [7.65, 10.21, 19.009], [7.839, 1.812, 22.879], [3.999, 6.166, 19.298], [6.377, 8.372, 18.942], [7.774, 3.634, 19.377], [1.478, 3.562, 23.162], [2.656, 10.495, 19.616], [8.17, 7.061, 24.692], [5.359, 0.064, 24.64], [7.839, 5.313, 22.878], [1.409, 1.777, 19.061], [5.214, 1.806, 20.534], [7.841, 8.812, 22.88], [5.359, 3.564, 24.642], [4.063, 5.312, 24.268], [0.657, 5.743, 15.278], [9.771, 7.23, 14.091], [4.064, 1.811, 24.268], [2.795, 0.377, 12.922], [4.153, 0.043, 21.038], [0.064, 8.816, 22.679], [5.313, 5.317, 22.684], [1.343, 0.192, 21.097], [0.11, 3.564, 24.634], [2.918, 3.563, 24.69], [9.131, 5.694, 19.274], [8.823, 2.933, 17.754], [0.049, 1.712, 20.571], [1.392, 3.477, 21.028], [6.728, 0.061, 23.168], [6.52, 3.614, 21.061], [9.336, 3.435, 20.604], [6.73, 1.89, 19.217], [2.918, 0.062, 24.69], [4.522, 7.49, 17.888], [0.063, 1.817, 22.677], [2.592, 8.812, 22.875], [8.944, 8.078, 16.69], [9.315, 5.312, 24.264], [6.727, 3.563, 23.168], [5.312, 1.818, 22.684], [1.876, 5.226, 16.919], [0.782, 3.361, 16.436], [2.918, 7.062, 24.689], [5.423, 0.063, 15.892], [2.591, 5.312, 22.877], [3.191, 8.353, 14.927], [0.854, 0.678, 13.176], [9.853, 9.318, 12.077], [0.75, 6.849, 12.004], [10.043, 0.845, 16.315], [9.202, 0.723, 19.639], [1.378, 4.641, 18.847], [6.7, 10.185, 14.448], [10.429, 7.541, 15.892], [3.916, 8.833, 19.357], [9.463, 4.823, 12.915], [4.271, 9.003, 16.502], [4.529, 1.818, 16.163], [8.973, 8.473, 19.192], [5.314, 8.901, 20.653], [9.772, 2.499, 16.339], [0.271, 7.927, 19.134], [2.616, 3.202, 19.347], [6.812, 0.024, 17.274], [6.147, 1.198, 12.444], [6.628, 5.266, 19.014], [1.45, 8.503, 15.44], [8.734, 7.157, 10.686], [0.175, 5.824, 13.403], [3.112, 4.034, 15.347], [8.247, 5.529, 16.511], [6.702, 5.566, 15.678]]}, "structure_after_r2SCAN": {"cell_angstrom": [10.5, 10.5, 30.0], "elements": "O O Si Si O O O O O Si O O O Si Si Si O O Si O Si O O Si O Si O Si O O O O O O O Si Si O Si O Si Si Si O O O Si Si O Si O O O O Si O O Si O O O O O O Si O O O O O Si O Hf O O O O Hf Hf Hf O O O O O Hf O Hf O Hf O O O O Hf Hf O O Hf O O O Hf Hf Hf O O O O Hf O O Hf O O Hf Hf O O O O O O O O Hf O Hf O O O O Hf O O O Hf Hf O Hf O O Hf O Ti O O O O O O O Ti O O O O O Ti Tc Ti Ti O O O O O Tc O O Ti", "tags": "010111000101001111101011001110110110000000100001010000011011101101010011221212221111212121112222121211121222112221121122122111121112122122211212111111111111111111111111111", "positions_angstrom": [[4.548, 9.423, 6.349], [9.913, 3.452, 9.424], [1.286, 8.733, 8.958], [0.44, 2.247, 9.907], [3.634, 3.56, 17.633], [4.556, 2.528, 10.869], [8.358, 1.677, 8.519], [8.595, 7.397, 7.813], [8.01, 4.345, 7.625], [4.07, 5.969, 10.262], [7.079, 8.586, 5.86], [10.225, 1.22, 10.915], [4.397, 6.359, 8.736], [4.321, 5.8, 7.24], [5.253, 1.105, 11.132], [4.479, 3.148, 16.294], [6.604, 5.83, 13.812], [7.315, 9.266, 11.912], [8.637, 8.699, 11.182], [0.946, 1.65, 8.501], [9.362, 7.658, 9.201], [2.76, 8.645, 8.271], [6.24, 0.972, 9.876], [3.208, 3.676, 13.658], [8.089, 6.135, 5.633], [7.242, 4.876, 6.28], [4.258, 3.208, 20.47], [3.392, 2.909, 9.848], [4.238, 6.958, 13.862], [6.336, 0.711, 5.377], [4.053, 0.054, 11.374], [2.973, 7.018, 10.782], [6.229, 2.314, 7.417], [6.267, 6.762, 21.058], [3.194, 2.132, 13.341], [0.662, 1.818, 6.891], [0.393, 9.435, 6.284], [3.767, 2.085, 8.351], [6.037, 2.273, 5.819], [2.039, 2.406, 6.315], [8.977, 3.139, 8.088], [6.831, 1.205, 8.417], [10.104, 0.358, 12.303], [0.237, 0.528, 5.985], [6.647, 10.227, 7.796], [4.456, 2.57, 5.678], [3.451, 2.866, 6.934], [7.26, 0.042, 12.975], [1.895, 8.942, 5.842], [1.94, 7.934, 11.568], [9.952, 2.892, 6.806], [6.951, 3.549, 5.308], [3.434, 4.455, 7.216], [9.718, 8.455, 5.69], [8.378, 7.651, 6.225], [3.427, 4.516, 10.002], [1.918, 2.604, 10.497], [3.227, 8.516, 6.697], [8.705, 0.776, 13.01], [0.769, 6.483, 17.573], [3.85, 9.923, 14.51], [3.613, 6.975, 6.369], [4.498, 4.424, 13.097], [5.247, 6.115, 11.392], [6.135, 9.835, 6.299], [8.975, 9.213, 9.656], [0.512, 7.299, 9.135], [2.388, 8.633, 12.918], [0.296, 9.447, 7.897], [5.799, 5.492, 6.674], [5.177, 5.902, 13.03], [1.519, 9.14, 10.518], [1.695, -0.327, 23.104], [5.53, 8.427, 22.624], [1.09, 6.622, 20.596], [0.327, -0.323, 24.576], [3.36, 6.397, 16.54], [9.532, 1.423, 24.204], [1.694, 6.673, 23.102], [9.532, 8.422, 24.206], [1.517, 8.899, 18.676], [6.366, 6.62, 16.789], [6.831, 9.961, 20.782], [5.86, 3.947, 16.086], [5.575, 6.676, 24.582], [8.104, 6.591, 18.119], [8.387, -0.327, 24.632], [5.49, 4.966, 20.457], [2.807, 1.423, 22.82], [0.363, 4.727, 20.398], [4.055, 1.231, 18.989], [9.191, 2.802, 14.818], [0.328, 6.676, 24.577], [8.387, 3.174, 24.631], [4.279, 8.422, 24.207], [6.944, 6.673, 23.108], [1.873, 4.514, 13.164], [0.28, 4.929, 22.619], [7.857, 9.885, 18.957], [8.055, 1.424, 22.82], [4.246, 5.794, 19.223], [6.582, 8.037, 18.912], [7.998, 3.256, 19.327], [1.695, 3.173, 23.103], [2.888, 10.128, 19.566], [8.386, 6.672, 24.633], [5.575, -0.325, 24.581], [8.056, 4.924, 22.819], [1.639, 1.417, 18.998], [5.434, 1.437, 20.481], [8.058, 8.423, 22.82], [5.576, 3.175, 24.583], [4.279, 4.923, 24.209], [0.861, 5.474, 15.219], [9.842, 6.859, 14.091], [4.28, 1.422, 24.209], [2.867, 0.204, 12.971], [4.386, -0.317, 20.975], [0.28, 8.428, 22.62], [5.529, 4.928, 22.625], [1.564, -0.193, 21.027], [0.327, 3.175, 24.575], [3.134, 3.174, 24.631], [9.346, 5.344, 19.242], [8.933, 2.646, 17.582], [0.287, 1.334, 20.503], [1.619, 3.096, 20.96], [6.944, -0.328, 23.109], [6.744, 3.238, 20.99], [9.576, 3.054, 20.508], [6.965, 1.504, 19.175], [3.135, -0.327, 24.631], [4.708, 7.164, 17.851], [0.28, 1.428, 22.618], [2.808, 8.424, 22.816], [9.129, 7.853, 16.712], [9.531, 4.923, 24.205], [6.943, 3.174, 23.108], [5.528, 1.429, 22.625], [2.061, 4.929, 16.892], [0.988, 3.051, 16.409], [3.134, 6.673, 24.63], [5.554, -0.186, 15.894], [2.807, 4.924, 22.818], [3.309, 8.145, 14.971], [0.92, 0.574, 13.156], [9.885, 9.232, 12.082], [0.833, 6.724, 11.976], [10.168, 0.594, 16.113], [9.453, 0.385, 19.5], [1.592, 4.3, 18.803], [6.787, 10.041, 14.409], [10.569, 7.234, 15.927], [4.117, 8.441, 19.353], [9.733, 4.586, 12.772], [4.419, 8.725, 16.5], [4.742, 1.602, 16.091], [9.167, 8.114, 19.206], [5.549, 8.528, 20.606], [9.952, 2.253, 16.207], [0.467, 7.594, 19.13], [2.836, 2.851, 19.294], [6.944, -0.316, 17.251], [6.184, 1.13, 12.45], [6.865, 4.894, 18.95], [1.545, 8.233, 15.457], [8.75, 7.116, 10.664], [0.374, 5.631, 13.342], [3.303, 3.827, 15.299], [8.487, 5.317, 16.423], [6.919, 5.355, 15.596]]}, "run_times": ["melt and quench of 2 cells with the learned potential PET-MAD, 64 runs (171 atoms): 2,274 to 5,690 s each on 4 vCPUs (AMD EPYC, Intel Xeon).", "r²SCAN relaxation, 128 runs (171 atoms): 137 to 883 s each on 16 vCPUs (AMD EPYC, Intel Xeon).", "HSE06 single point, 3 runs (171 atoms): 1,009 to 1,162 s each on 16 vCPUs (AMD EPYC)."]}